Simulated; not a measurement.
{"formula": "C12H24INaO6", "space_group": "R-3", "property": "band gap", "method": {"name": "HSE06, without phonons or spin–orbit coupling, but for the values that name the coupling", "program": "dft"}, "notes": ["The change that spin–orbit coupling makes to the gap is from HSE06 made self-consistent with it.", "Coordinates of k are in the reciprocal axes of the conventional cell."], "caution": "The crystal's structure or ground state is in some doubt; see the notes after the results.", "structure": {"cell": {"a": 10.627, "c": 12.274}, "sites": [["Na", "3a", 0, 0, 0], ["H", "18f", -0.0008, 0.4863, 0.305], ["H", "18f", 0.0159, 0.8857, 0.2509], ["H", "18f", 0.0315, 0.7316, 0.2143], ["H", "18f", 0.0216, 0.7528, 0.7202], ["C", "18f", 0.0149, 0.5262, 0.3885], ["C", "18f", 0.0411, 0.2225, 0.7852], ["O", "18f", 0.0769, 0.2079, 0.8951], ["I", "3b", 0, 0, 0.5]], "relaxed_in": "r²SCAN+rVV10", "starting_structure": "a measured one from the Crystallography Open Database"}, "values": {"band_gap_eV": 5.72, "gap_type": "indirect", "valence_top_at": "zone-boundary point k = (0.5, 0, 0.5)", "conduction_bottom_at": "Γ", "least_direct_gap_eV": 5.77, "least_direct_gap_at": "Γ", "band_gap_with_spin_orbit_eV": 5.46, "gap_type_with_spin_orbit": "indirect, but nearly direct", "least_direct_gap_with_spin_orbit_eV": 5.48}, "ground_state": {"method": "r²SCAN+rVV10", "program": "dft", "energy_above_hull_meV_per_atom": 199, "band_gap_eV": 4.87, "band_gap_with_spin_orbit_eV": 4.64, "magnetic_order": "none"}, "notes_on_the_results": {"notes": ["The remaining notes are on the crystal's structure and ground state.", "Its volume ends 5% smaller than in the measured structure from which it began."], "on_the_method": {"known_error": "In our tests on crystals other than halides to which it gave 4 to 6 eV, HSE06 missed 14 measured band gaps by 0.4 eV on average, nearly always too narrow, and 28 edges of absorption by as much, either way."}}, "run_times": {"this_property": ["HSE06 single point with band energies, 2 runs (44 atoms, 3×3×3 k-mesh): 28 s (bands at 1 k-point) and 29 s (bands at 3 k-points) on 16 vCPUs (AMD EPYC).", "HSE06+SOC single point with band energies (44 atoms, 3×3×3 k-mesh, bands at 1 k-point): 3.5 min on 16 vCPUs (AMD EPYC).", "Together these used 70 vCPU-minutes."]}}